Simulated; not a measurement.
{"formula": "Al2Te2Se", "space_group": "Imm2", "property": "band gap under pressure", "method": {"name": "r²SCAN+rVV10, from cells of slightly less and more volume with the shape and atoms relaxed, at 0 K", "program": "dft", "known_error": "In our tests of r²SCAN on nine mostly stiff crystals without moments, the gap's dE/d ln V was on average 1.0 eV from the measured one and its dE/dP 7 meV per GPa, though a soft crystal's error per GPa can be many times that."}, "notes": ["The slopes leave out spin–orbit coupling, which can change them.", "The remaining notes are on the crystal's structure and ground state.", "The gap in r²SCAN+rVV10 is typically 20 to 30% too narrow, by our tests."], "structure": {"cell": {"a": 4.132, "b": 12.202, "c": 5.91}, "sites": [["Al", "4d", 0, 0.1529, 0], ["Te", "4d", 0, 0.3427, 0.2169], ["Se", "2a", 0, 0, 0.2362]], "relaxed_in": "r²SCAN+rVV10", "starting_structure": "a calculated one, made by putting other elements into a structure from the Materials Project or the Crystallography Open Database and relaxing it with the learned potential PET-OMat"}, "values": {"gap_slope_with_pressure_meV_per_GPa": -119, "gap_slope_with_log_volume_eV": 3.43, "least_direct_gap_slope_with_log_volume_eV": 3.43, "hydrostatic_bulk_modulus_GPa": 28.7}, "ground_state": {"method": "r²SCAN+rVV10", "program": "dft", "energy_above_hull_meV_per_atom": 22, "band_gap_eV": 2.23, "band_gap_with_spin_orbit_eV": 2.17, "magnetic_order": "none"}, "notes_on_the_results": {"notes": ["With 2% less and more volume (steps of 0.02 in ln V), and the shape and atoms relaxed, the pressure changes by +0.61 and −0.54 GPa, which is a bulk modulus of 28.7 GPa. Each 1% of volume changes a by 0.24%, b by 0.22% and c by 0.55%.", "The r²SCAN+rVV10 gap changes by −75 meV when squeezed and by +63 meV when stretched, so dE/d ln V is 3.43 eV and dE/dP is −119.3 meV per GPa.", "The gap stays direct, so the least direct gap has nearly the same slope."]}, "run_times": {"this_property": ["r²SCAN+rVV10 relaxation in a fixed cell, 4 runs (5 atoms, 243 k-points): from 21 s to 40 s (both of those: 4 steps) on 4 vCPUs, summing to 2.1 min.", "r²SCAN+rVV10 relaxation in a fixed cell, 2 runs (5 atoms, 243 k-points): 9 s (1 step) and 10 s (3 steps) on 16 vCPUs (AMD EPYC).", "r²SCAN+rVV10 single point with band energies, 3 runs (5 atoms, 64 k-points, bands at 32 k-points): 9 to 11 s each on 4 vCPUs (AMD EPYC), summing to 30 s.", "Together these used 16 vCPU-minutes."]}}